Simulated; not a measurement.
{"formula": "K2Sc2ZrS6", "space_group": "C2/m", "property": "Bader charges", "method": {"name": "r²SCAN+rVV10, with Bader's analysis of the density", "program": "our DFT code", "known_error": "In our tests on over 100 crystals, our DFT code's and VASP's mean charges of an element differed by 0.01 e in the median, and by about 0.3 e at most, in perchlorates, where our DFT code's match a calculation with all the electrons."}, "notes": ["A Bader charge is not an oxidation state: in a salt it's usually smaller, and in an alloy it also counts how the atoms share the space.", "Our own script averages the atoms' charges, and gives any maximum of the density on a bond between two like atoms of a non-metal or metalloid to those atoms.", "The remaining notes are on the crystal's structure and ground state.", "The gap in r²SCAN+rVV10 is typically 20 to 30% too narrow, by our tests."], "values": {"mean_charges_e": {"K": 0.82, "Sc": 1.88, "Zr": 2.23, "S": -1.27}, "mean_basin_volumes_Å3": {"K": 21.2, "Sc": 10.1, "Zr": 12.3, "S": 31.3}}, "structure": {"cell": {"a": 6.477, "b": 11.212, "c": 7.714, "beta": 106.37}, "sites": [["K", "4g", 0, 0.1674, 0], ["Sc", "4h", 0, 0.3332, 0.5], ["Zr", "2c", 0, 0, 0.5], ["S", "4i", 0.2674, 0, 0.308], ["S", "8j", 0.2305, 0.1653, 0.6923]], "relaxed_in": "r²SCAN+rVV10", "starting_structure": "a calculated one from the Alexandria database"}, "ground_state": {"method": "r²SCAN+rVV10", "program": "our DFT code", "energy_above_hull_meV_per_atom": 0, "magnetic_order": "none"}, "notes_on_the_results": {"notes": ["The basins leave out 2% of the cell, where the density is under 0.001 electrons per bohr³."]}, "run_times": {"this_property": ["Our DFT code, r²SCAN+rVV10 single point with Bader charges (11 atoms, 180 k-points): 11 s on 16 vCPUs (Intel Xeon)."]}}